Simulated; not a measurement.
{"formula": "Yb3AuIn3Ge2", "space_group": "P-62m", "property": "surface energy and work function", "of": {"face": "(0 0 0 1)", "terminations": ["In3Ge2, with Yb3Au at 2.20 Å beneath it as cut", "Yb3Au, with In3Ge2 at 2.20 Å beneath it as cut"]}, "method": {"name": "r²SCAN on a slab", "program": "dft", "known_error": "In our r²SCAN tests, work functions were 0.2 eV too low on average and up to 0.7 (37 faces of 16 crystals), and five elements' mean surface energies within 21% of measurement; compounds' are untested."}, "notes": ["The surface stress is rough: in our test on one face of a metal, it went from 0.8 to 1.9 N/m with the mesh and the thickness.", "The cut breaks 19.3 Yb–In (3.29 to 3.46 Å), 12.8 Yb–Ge (3.11 Å) and 6.4 Au–In (2.86 Å) bonds per nm², for the two new faces together.", "The slab's two sides differ, so its energy and stress are their means, and any pair of numbers is in the order of the terminations.", "The slab is bare and stoichiometric. A learned potential (PET-OMat) chose its cut and starting positions, from which r²SCAN relaxed it, with its middle held. A reconstruction may have been missed, and no other thickness was tried.", "The values leave out spin–orbit coupling.", "The remaining notes are on the crystal's structure and ground state.", "r²SCAN binds trivalent Yb too weakly, by about 0.6 eV for each Yb atom beyond its usual error, and divalent YbCl₂ by 0.4, in our tests against measurement. It also puts Yb's filled 4f levels too high, which narrows the gap of a compound of divalent Yb or closes it."], "caution": "The crystal's structure or ground state is in some doubt; see the notes after the results.", "structure": {"cell": {"a": 7.343, "c": 4.396}, "sites": [["Yb", "3f", 0.4174, 0, 0], ["Au", "1a", 0, 0, 0], ["In", "3g", 0.7503, 0, 0.5], ["Ge", "2d", "1/3", "2/3", 0.5]], "relaxed_in": "r²SCAN", "starting_structure": "a measured one from the Crystallography Open Database", "slab": {"atoms": 27, "thickness_A": 13.2, "surface_cell": {"a": 7.34, "b": 7.34, "gamma": 120.0}}}, "values": {"mean_surface_energy_J_per_m2": 1.31, "work_function_eV": [4.65, 3.43], "mean_tensile_surface_stress_averaged_over_directions_N_per_m": 1.0, "outer_atoms_move_out_from_slab_middle_A": [{"In": 0.15, "Ge": -0.04}, {"Yb": -0.05, "Au": -0.1}]}, "ground_state": {"method": "r²SCAN", "program": "dft", "energy_above_hull_meV_per_atom": 0, "magnetic_order": "none"}, "notes_on_the_results": {"notes": ["The remaining notes are on the crystal's structure and ground state.", "Spin–orbit coupling takes the ground state's density of states at the Fermi level from 0.39 to 0.94 per eV per atom. So large a change may come from a sharp peak, and is then unreliable."]}, "run_times": {"this_property": ["The learned potential PET-OMat, first guess at the structure, which DFT may not use (9 atoms): 8 s on 4 vCPUs (AMD EPYC).", "The learned potential PET-OMat, screening and relaxations of candidate slabs, 3 runs (at most 112 atoms): from 24 s (1 face) to 3.1 min (11 faces) on 16 vCPUs (AMD EPYC), summing to 4.1 min.", "r²SCAN relaxation in a fixed cell, 4 runs (cell with vacuum, 5 steps): from 45 s (18 atoms, 45 k-points) to 1.9 min (54 atoms, 15 k-points) on 16 vCPUs (Intel Xeon), summing to 4.5 min.", "r²SCAN single point, 5 runs: from 37 s (27 atoms, 65 k-points, cell with vacuum) to 1.8 min (18 atoms, 630 k-points) on 16 vCPUs, summing to 5.5 min.", "r²SCAN single point, 3 runs (9 atoms): from 75 s (960 k-points) to 3.9 min (1,170 k-points) on 4 vCPUs (Intel Xeon), summing to 8.9 min.", "Together these used 4.4 vCPU-hours.", "These runs were for 4 cuts of its faces together."]}}